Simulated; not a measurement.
{"formula": "Mg4FeRh5", "space_group": "P4/mmm", "property": "relaxed structure and formation energy", "method": {"name": "r²SCAN", "program": "dft", "known_error": "On magnetic metals in our tests, it missed measured formation enthalpies by 0.08 eV per atom and volumes by 2% on average. Its competing phases and elements may have used any of our builds. Put on one zero, their energies agreed within 0.13 meV per atom in nine of ten, but about one magnetic run in fifty ended in another state."}, "notes": ["A learned potential took the relaxation's first steps, and DFT finished it. No distortion of lower symmetry was looked for, except any that an order of spins or orbitals brings, so the crystal may be unstable against one.", "The hull is built from a list of measured and predicted phases of these elements, in the same method. Most of those were relaxed by a learned potential and then loosely by DFT, which in a few left the potential's cell as it was.", "In our tests the cohesive energies of 22 transition metals missed by 0.4 eV per atom on average, and a compound carries its elements' errors in proportion.", "The states at the Fermi level are averaged over about 0.1 eV.", "A label such as Mg1 counts that element's sites, in the structure's order.", "The formation energy is relative to hcp Mg, ferromagnetic bcc Fe and fcc Rh.", "Our list of phases has no other structure of this formula, so none was compared.", "r²SCAN puts the magnetic metals Cr, Fe and Co too low in energy beside many of their compounds, so one that has been made can seem unstable, most of all where that element is among its competing phases. In our tests, the formation energies of CoSb, Co₂P, Zr₂Co, HfCo₂, FeGe, FeSi and Cr₃Si lay about 0.1 to 0.2 eV per atom above measured ones, but those of Pt's alloys with Cr or Fe (CrPt₃, FePt, FePt₃ and Fe₃Pt) lay about as far below.", "r²SCAN can give a metal moments that are too large, or that the real one lacks, and can choose the wrong order."], "values": {"formation_energy_eV_per_atom": -0.441, "energy_above_hull_meV_per_atom": 3, "cohesive_energy_eV_per_atom": 4.31, "band_gap_eV": 0.0, "states_at_fermi_level_per_eV_per_atom": 0.36, "unenhanced_sommerfeld_coefficient_mJ_per_K2_per_mol_of_atoms": 0.84, "density_g_per_cm3": 7.67, "volume_Å3_per_atom": 14.45, "magnetic_order": "ferromagnetic", "kind_of_order_is_decided_in_this_method": true, "net_moment_μB_per_formula_unit": 4.57, "dimensions_of_bonding": 3, "is_polar": false, "nearest_neighbours_Å": {"Fe–Rh": 2.59, "Mg–Rh": 2.66}, "neighbours": {"Mg1": "8 Rh (4 at 2.66 and 4 at 2.71 Å), 1 Fe at 3.04 Å and 5 Mg (4 at 3.07 and 1 at 3.10 Å)", "Mg2": "8 Rh at 2.67 Å and 6 Mg (4 at 3.07, 1 at 3.10 and 1 at 3.12 Å)", "Fe": "8 Rh at 2.59 Å and 2 Mg at 3.04 Å", "Rh1": "8 Mg at 2.67 Å and 6 Rh (4 at 3.07 and 2 at 3.12 Å)", "Rh2": "4 Fe at 2.59 Å, 4 Mg at 2.71 Å and 6 Rh (1 at 2.83, 4 at 3.07 and 1 at 3.16 Å)", "Rh3": "8 Mg (4 at 2.66 and 4 at 2.67 Å) and 6 Rh (4 at 3.07, 1 at 3.12 and 1 at 3.16 Å)"}, "shortest_distances_of_other_pairs_Å": {"Fe–Fe": 3.07}, "lowest_mixture_of_other_formulas": [{"formula": "MgRh", "space_group": "Pm-3m", "share_of_atoms": 0.6, "formation_energy_eV_per_atom": -0.467, "structure_is_from": "the Materials Project"}, {"formula": "MgFeRh2", "space_group": "P4/mmm", "share_of_atoms": 0.4, "formation_energy_eV_per_atom": -0.41, "structure_is_from": "OQMD"}], "energy_above_that_mixture_meV_per_atom": 3}, "structure": {"cell": {"a": 3.065, "c": 15.384}, "sites": [["Mg", "2g", 0, 0, 0.1975], ["Mg", "2g", 0, 0, 0.3987], ["Fe", "1a", 0, 0, 0], ["Rh", "1d", 0.5, 0.5, 0.5], ["Rh", "2h", 0.5, 0.5, 0.0921], ["Rh", "2h", 0.5, 0.5, 0.2972]], "relaxed_in": "r²SCAN", "before_relaxation": {"source": "a calculated one from the Alexandria database", "space_group": "P4/mmm", "cell": {"a": 3.095, "c": 15.475}, "sites": [["Mg", "2g", 0, 0, 0.1977], ["Mg", "2g", 0, 0, 0.3986], ["Fe", "1a", 0, 0, 0], ["Rh", "1d", 0.5, 0.5, 0.5], ["Rh", "2h", 0.5, 0.5, 0.092], ["Rh", "2h", 0.5, 0.5, 0.2969]]}}, "notes_on_the_results": {"notes": ["The relaxed crystal is itself among the listed phases, one from Alexandria."]}, "run_times": {"relaxation_and_ground_state": ["The learned potential PET-OMat, first guess at the structure, which DFT may not use (10 atoms): 12 s on 4 vCPUs (AMD EPYC).", "r²SCAN single point, 7 runs (10 atoms): from 11 s (64 k-points, spin-polarised) to 23 s (512 k-points, spin-polarised, light settings) on 4 vCPUs (AMD EPYC), summing to 1.9 min.", "r²SCAN single point, 12 runs (spin-polarised): from 10 s (10 atoms, 648 k-points, light settings) to 83 s (40 atoms, 256 k-points) on 16 vCPUs (AMD EPYC), summing to 5.8 min.", "r²SCAN relaxation, 5 runs (spin-polarised): from 13 s (10 atoms, 288 k-points, 5 steps) to 2.5 min (40 atoms, 256 k-points, 4 steps) on 16 vCPUs (AMD EPYC), summing to 4.4 min.", "r²SCAN single point with band energies (10 atoms, 1,024 k-points, bands at 162 k-points, spin-polarised): 24 s on 16 vCPUs (AMD EPYC).", "Together these used 3.0 vCPU-hours."]}}